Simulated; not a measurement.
{"film": "amorphous In–Ga oxide (In:Ga = 3:1)", "defect": "one F in place of an O", "series": "F atoms in place of O in amorphous In–Ga oxide (In:Ga = 3:1), from site to site", "method": "Plane-wave PAW DFT in our DFT code, at the one k-point (¼, ¼, ¼) and at the film's own fixed lattice. r²SCAN found the structures, with the middle of a smooth cutoff at 330 eV in the searches and then at 540 eV. HSE06, DD-PBE0 and HISS are single points at those structures, at 510 eV. DD-PBE0 has 1/ε∞ = 0.255 of exact exchange, by the film's calculated ε∞, and HISS is a double range-separated hybrid. An even number of electrons was relaxed without spin, and then tested for a lower magnetic state in r²SCAN, but not in the hybrids. \"HSE06, relaxed\" is no single point, but has each structure converged again in HSE06. At each charge DFT relaxed starting structures about the site. Where a first round of those gave a form of the wanted sort, with an even number of electrons, a learned potential proposed more. The lowest form of that sort was taken, which needn't be the lowest in the cell. Where hops were searched, it then settled, step by step, into any lower minimum that it reaches with its charge kept, either over less than 0.2 eV or, if that minimum is no hop away, by a way no higher than its lowest hop. The film wasn't annealed about it. At +1 it's the ion F⁻ at the chosen O's site, or within 2.5 Å of it. At −1, r²SCAN searched for a form that traps two further electrons on metals, of which one lies within 4.2 Å of that site or of the ion. Where there is none, or the level (+1/−1) lies over the conduction edge, it's a shallow donor as far as this search shows, and any such trap is at most metastable. Its starts had the ion at or beside its site, so that form and level are for an ion that has had no time to diffuse away. Parting into a neutral vacancy and a distant ion is often lower, and is estimated apart, where both were calculated. That adds the vacancy's formation energy to that of the added ion that is its cell's lowest in r²SCAN, with no interaction or barrier. Charge 0 wasn't searched, since all three traps of one electron that we tested gave it to the band in a larger cell. A formation energy has the Fermi level at the same method's conduction edge, counts F from ½F₂ and O from ½O₂ at rest, and has Kumagai and Oba's correction for a charge's images. A level (q/q′) is the Fermi level at which those charges' lowest forms tie. Unless they say otherwise, levels are counted from the same method's conduction edge in the perfect cell, with its atoms at rest, so a positive one is in the band. The valence edge is that cell's highest filled level, and a level under it means that the holes would rather be in the band. Two charges' forms may lie at different places, and what is calculated from both then includes the energy of that move. The edges are from a 2×2×2 mesh through Γ. Electrons that spread over more than a quarter of the atoms are the band's, and give no value. Atoms' charges and spins, lengths and harmonic wavenumbers are r²SCAN's, the last with all but the defect's own atoms held. A free energy adds the ideal gases, those atoms' modes and an O₂'s spin states, less the chosen O's three modes for each O of the film that those atoms include or replace, and no other change in the film's vibrations or edges. To see whether the glass itself had relaxed, each of r²SCAN's forms was undone and relaxed, which can miss a gain. A form one hop away wasn't, and may include one. It's the end of a hop that was recorded, and others may end lower. In, Ga and Zn count as bonded to O, F or N within 2.65, 2.35 and 2.5 Å, and to Cl within 0.35 more. Two anions are bonded within 2.1 Å, or 2.3 with Cl. A metal's count of O leaves out an added O₂. Its bond to O is broken or made if it passes that length by 0.15 Å on both sides. Coordinates are in Å from the middle of the defect's anions, or from the O that has most of a lone hole, as are a form's distances to the chosen site and to other forms. The film's change leaves out any atom that is added or taken out, with its bonds.", "film's_making": "The film is modelled by 8 cubic, periodic and stoichiometric cells of 180 atoms, with no surface and no hydrogen of their own. A learned potential cooled each from a melt, at 10 K/ps from 1,900 to 700 K, at no pressure. r²SCAN relaxed the cells to zero pressure, though a cube keeps a shear stress of about 1 GPa, and aged them: it put a vacancy (neutral, and +2) or a proton at each O, or a hydride beside each metal atom, relaxed, undid that and relaxed again, and kept any form that was over 0.04 eV lower with no O–O or metal–metal bond. A wider search can still find lower ones. A sputtered or ALD film isn't made so, and its structure may differ.", "known_errors": "At 30 sites of ten such defects in three compositions, r²SCAN's search was repeated with up to twice the starts and other random shakes. Of their 55 forms, 51 kept their energy within 0.05 eV. The other four differed by 0.3 to 0.5 eV (20 to 35% of r²SCAN's mean gap), two each way, so a search can miss a lower form. The two that fell were among the five traps beside F or Cl, so the level (+1/−1) may well be too high, there by 0.15 eV. In cells four times as large, relaxed again in r²SCAN at the lower cutoff and with no new search, 55 formation energies moved by 0.13 eV, and 39 levels by 0.12 (root mean squares; both about 9% of that gap). Those of charged added O, of two holes and of two trapped electrons moved by up to 0.5. At the same structures, 16 r²SCAN levels differed in VASP by 0.04 eV, and 47 formation energies by 0.08 (root mean squares; 3 and 6% of that gap). From each method's conduction edge, 27 two-electron levels of added O, and of N, F or Cl in an O's place, lay on average 0.60 eV higher in r²SCAN than in the RPA with G₀W₀'s edge, and 0.42 higher in HSE06 (20 and 14% of G₀W₀'s gap). DD-PBE0's and HISS's differed from the RPA's by 2 and 4% of it (root mean squares).", "lab_check": "No energy or level of this defect in an amorphous film was compared with a measurement, so those and their trends with composition are unchecked. In crystals, the enthalpies of making ZnF₂ and GaF₃ from their metals' oxides and F₂, with O₂ given off, were compared with measured ones, at 298 K and with r²SCAN's harmonic modes. HSE06's were 2.5% off (0.05 eV for each F; a root mean square), within our bar of 0.2 eV, r²SCAN's and DD-PBE0's 3%, and HISS's 6%. In crystalline In₂O₃ and ZnO, r²SCAN's search found no form that traps further electrons. That agrees with measured films of In₂O₃ and (Mg,Zn)O, in which F is a shallow donor, though most of their F gives no carrier. HSE06's gap of amorphous InGaZnO₄ is 21% under measured ones, and DD-PBE0's and HISS's are 8 to 9% over.", "cell": {"atoms": "In54 Ga18 O108", "side_Å": 13.36, "film's_density_g/cm³": 6.51}, "site": "cell 2, site 76 (InGa2), an O that was chosen at random, apart from its cell's others", "that_O_in_the_perfect_film": {"its_metals_(and_how_many_O_each_has)": "Ga at 1.81 Å (4 O), Ga at 1.99 Å (5 O), In at 2.10 Å (6 O)", "Bader_charge_e": -1.3, "electron's_potential_energy_over_the_mean_at_O_eV": -0.08, "atoms_within_3.5_Å_of_it_xyz": "O 0.00 0.00 0.00; Ga 0.24 -0.56 1.71; Ga -0.49 -1.28 -1.45; In 1.12 1.68 -0.57; O 0.16 -0.09 -2.66; O -2.27 -0.37 -1.42; Ga -2.15 1.41 -0.84; O -0.77 2.30 -1.60; O -0.59 -2.23 1.82; O 0.47 -2.78 -0.90; O 1.96 -0.41 2.23; O -0.85 0.18 3.04; O -2.50 1.84 0.92; O 0.47 2.70 1.74; O 2.60 0.85 -1.86"}, "cell's_gap_eV": {"r²SCAN": 1.31, "HSE06": 2.28, "DD-PBE0": 3.02, "HISS": 3.21, "HSE06, relaxed": 2.39}, "calculated_static_permittivity_in_the_correction": 15.0, "charges": [{"charge": "+1", "starting_structures": "26", "it_is": "a fluoride ion", "its_anions": [{"atom": "F", "its_metals_(and_how_many_O_each_has)": "Ga at 1.86 Å (3 O), In at 2.18 Å (5 O)", "Bader_charge_e": -0.79}], "from_the_chosen_site_Å": 0.18, "film's_change": {"furthest_move": "Ga by 0.40 Å", "bonds_made": "1 Ga–O"}, "atoms_within_3.5_Å_xyz": "F 0.00 0.00 0.00; Ga 0.26 -0.69 1.71; In 1.14 1.76 -0.58; Ga -0.67 -1.70 -1.79; Ga -2.14 1.23 -1.02; O 0.01 -0.28 -2.73; O -2.26 -0.60 -1.44; O -0.72 2.19 -1.63; O 1.98 -0.42 2.01; O -0.64 -2.29 1.64; O 0.47 2.60 1.52; O -0.85 0.09 2.96; O -2.51 1.66 0.74; O 0.50 -2.90 -1.05; O 2.47 0.75 -1.88", "its_own_atoms'_wavenumbers_cm⁻¹": [481, 295, 169], "formation_energy_eV": {"r²SCAN": -1.26, "HSE06": -1.05, "DD-PBE0": -0.73, "HISS": -0.66, "HSE06, relaxed": -1.02}, "of_which_the_images'_correction_in_r²SCAN_eV": 0.1, "to_add_for_a_free_energy_eV": {"against": "1 bar of F₂ and 0.2 bar of O₂", "400 °C": -0.12}}, {"charge": "−1", "starting_structures": "40, of which 29 shared their charge with a band, or had no bond to hold it", "it_is": "a fluoride ion, with two electrons trapped near it", "its_anions": [{"atom": "F", "its_metals_(and_how_many_O_each_has)": "Ga at 1.85 Å (3 O), In at 2.15 Å (5 O)", "Bader_charge_e": -0.79}], "trapped_electrons": {"of_the_highest_filled_level": "Ga with 3 O has 20% (and gains 0.58 e), In with 4 O has 20% (and gains 0.60 e)", "closest_of_those_metals": "Ga–In at 2.65 Å, against 2.92 in the perfect film"}, "from_the_chosen_site_Å": 0.29, "film's_change": {"furthest_move": "O by 3.32 Å", "move_over_0.5_Å": "5 O and 3 In", "bonds_broken": "6 In–O and 1 Ga–O", "bonds_made": "6 In–O"}, "atoms_within_3.5_Å_xyz": "F 0.00 0.00 0.00; Ga 0.16 -0.68 1.71; In 1.06 1.75 -0.66; Ga -0.92 -1.39 -2.09; O -0.86 2.18 -1.35; O -2.39 -0.56 -1.14; Ga -2.34 1.28 -0.84; O 1.89 -0.47 2.05; O -0.78 -2.25 1.60; O 0.19 -2.67 -1.20; O 2.16 0.61 -2.02; O 0.34 2.67 1.53; O -0.86 0.12 3.01; O -2.68 1.83 0.89; Ga 0.15 -3.44 0.56", "its_own_atoms'_wavenumbers_cm⁻¹": [500, 301, 162], "trapped_electrons'_Kohn–Sham_level_from_the_conduction_edge_eV": {"r²SCAN": -0.3, "HSE06": -0.85, "DD-PBE0": -1.54, "HISS": -1.39, "HSE06, relaxed": -1.01}, "formation_energy_eV": {"r²SCAN": 1.03, "HSE06": 0.87, "DD-PBE0": 0.55, "HISS": 0.55, "HSE06, relaxed": 0.82}, "of_which_the_images'_correction_in_r²SCAN_eV": 0.02, "to_add_for_a_free_energy_eV": {"against": "1 bar of F₂ and 0.2 bar of O₂"}}], "between_the_charges'_forms_in_r²SCAN_Å": {"+1 and −1": 0.2}, "levels_from_the_conduction_edge_eV": {"(+1/−1)": {"r²SCAN": 1.14, "HSE06": 0.96, "DD-PBE0": 0.64, "HISS": 0.6, "HSE06, relaxed": 0.92}}, "stablest_of_these_charges_at_the_conduction_edge,_before_any_hop": {"r²SCAN": "+1", "HSE06": "+1", "DD-PBE0": "+1", "HISS": "+1", "HSE06, relaxed": "+1"}, "those_methods_agree_on_it": true, "formation_energy_of_this_site's_bare_vacancy,_before_any_settling_elsewhere,_by_charge_eV": {"+2": {"r²SCAN": 2.79, "HSE06": 2.86, "DD-PBE0": 3.53, "HISS": 3.96, "HSE06, relaxed": 3.0}, "0": {"r²SCAN": 3.46, "HSE06": 3.29, "DD-PBE0": 3.31, "HISS": 3.75, "HSE06, relaxed": 3.2}}, "energy_of_filling_it_from_½F₂,_with_electrons_at_the_conduction_edge_eV": {"from charge 0 to +1": {"r²SCAN": -4.72, "HSE06": -4.33, "DD-PBE0": -4.04, "HISS": -4.4, "HSE06, relaxed": -4.22}, "from charge +2 to +1": {"r²SCAN": -4.04, "HSE06": -3.91, "DD-PBE0": -4.26, "HISS": -4.62, "HSE06, relaxed": -4.02}}, "if_it_parts_into_that_vacancy_and_a_distant_ion": {"added_ions_compared_in_this_cell": 2, "formation_energy_of_the_lowest_at_−1_eV": {"r²SCAN": -2.8, "HSE06": -2.73, "DD-PBE0": -3.09, "HISS": -3.53, "HSE06, relaxed": -2.76}, "its_sum_with_the_neutral_vacancy's_eV": {"r²SCAN": 0.66, "HSE06": 0.55, "DD-PBE0": 0.22, "HISS": 0.22, "HSE06, relaxed": 0.44}, "that_sum_over_the_searched_form_at_−1_eV": {"r²SCAN": -0.37, "HSE06": -0.32, "DD-PBE0": -0.32, "HISS": -0.33, "HSE06, relaxed": -0.37}, "level_(+1/−1)_with_that_sum,_from_the_conduction_edge_eV": {"r²SCAN": 0.96, "HSE06": 0.8, "DD-PBE0": 0.48, "HISS": 0.44, "HSE06, relaxed": 0.73}}, "notes": ["At charge −1, in r²SCAN, the highest filled level lies within 0.55 eV of the conduction edge, so in a larger cell the band may take its electrons.", "At charge −1, the film doesn't go back once the defect is undone, but in r²SCAN stays 0.15 eV over where it began.", "In r²SCAN, HSE06, DD-PBE0, HISS and relaxed HSE06 it's a shallow donor here, unless the ion can leave its site behind, and this form at −1 is at most metastable."], "note_on_the_runs": "A run of rough relaxations has up to four, with the time of all and the steps of the longest.", "run_times": ["rough r²SCAN relaxations of a search, in our DFT code, 28 runs (180 atoms): 129 to 3,722 s each on 4 vCPUs (AMD EPYC, Intel Xeon).", "relaxations with a learned potential, and not DFT (180 atoms): 8 s on one shared H100.", "r²SCAN relaxation and single point, in our DFT code, 4 runs (180 atoms): 192 to 367 s each on 8 vCPUs (AMD EPYC).", "single points in HSE06, DD-PBE0, HISS, with the search for lower states, in our DFT code, 2 runs (180 atoms): 47 to 61 s each on one H100.", "HSE06 relaxation and single point, in our DFT code, 2 runs (180 atoms): 23 to 45 s each on one H100.", "r²SCAN force constants by finite differences, in our DFT code, 3 runs (180 atoms): 196 to 471 s each on 8 vCPUs (AMD EPYC, Intel Xeon).", "the molecule F₂ in each method, with its modes, in our DFT code (2 atoms): 210 s on 8 vCPUs (AMD EPYC 9755).", "the molecule O₂ in each method, in our DFT code (2 atoms): 43 s on one H200.", "rough r²SCAN relaxations of a search, in our DFT code (180 atoms): 44 s on 8 vCPUs (AMD EPYC).", "single points in HSE06, DD-PBE0, HISS, with the search for lower states, in our DFT code (180 atoms): 1,654 s on 16 vCPUs (Intel Xeon).", "HSE06 relaxation and single point, in our DFT code (180 atoms): 451 s on 16 vCPUs (AMD EPYC).", "single points in r²SCAN, HSE06, DD-PBE0, HISS, with the search for lower states, in our DFT code (180 atoms): 11,593 s on 32 vCPUs (Intel Xeon).", "single points in HSE06, with the search for lower states, in our DFT code (180 atoms): 43 s on one H100."]}